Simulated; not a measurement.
{"formula": "K2CrMoN4", "space_group": "P1", "property": "relaxed structure and formation energy", "method": {"name": "r²SCAN", "program": "our DFT code", "known_error": "On compounds other than oxides and halides in our tests, it missed measured formation enthalpies by 0.06 eV per atom and volumes by 1.6% on average. Its competing phases and elements may have used any of our builds. Put on one zero, their energies agreed within 0.13 meV per atom in nine of ten, but about one magnetic run in fifty ended in another state."}, "notes": ["A learned potential took the relaxation's first steps, and DFT finished it. No distortion of lower symmetry was looked for, except any that an order of spins or orbitals brings, so the crystal may be unstable against one.", "The hull is built from a list of measured and predicted phases of these elements, in the same method. Most of those were relaxed by a learned potential and then loosely by DFT, which in a few left the potential's cell as it was.", "In our tests the cohesive energies of 22 transition metals missed by 0.4 eV per atom on average, and a compound carries its elements' errors in proportion.", "A label such as K1 counts that element's sites, in the structure's order.", "Our list of phases has no other structure of this formula, so none was compared.", "Its gap is called direct or indirect in the zone of the magnetic cell, which is twice as large as the crystal's primitive cell and folds its bands.", "r²SCAN can choose the wrong magnetic order, or give one to a crystal that really has none."], "caution": "Some of these results are doubtful; see the notes after them.", "values": {"formation_energy_eV_per_atom": -0.579, "energy_above_hull_meV_per_atom": 40, "cohesive_energy_eV_per_atom": 4.33, "band_gap_eV": 0.25, "gap_is_direct": false, "least_direct_gap_eV": 0.63, "density_g_per_cm3": 3.53, "volume_Å3_per_atom": 16.61, "magnetic_order": "antiferromagnetic", "kind_of_order_is_decided_in_this_method": true, "net_moment_μB_per_formula_unit": 0.0, "dimensions_of_bonding": 3, "is_polar": true, "nearest_neighbours_Å": {"Cr–N": 1.8, "Mo–N": 1.85, "K–N": 2.82}, "neighbours": {"K1 and K2": "7 N at 2.82 to 3.47 Å and 3 K at 3.40 to 3.51 Å [3 more N at 3.60 to 3.68 Å]", "Cr": "4 N (3 at 1.80 and 1 at 1.81 Å) [CrN₄ tetrahedron]", "Mo": "4 N (1 at 1.85 and 3 at 1.86 Å) [MoN₄ tetrahedron]", "N1 and N3": "1 Cr at 1.80 Å, 1 Mo at 1.86 Å (Cr–N–Mo 145 to 146°) and 3 K at 2.82 to 3.17 Å", "N2": "1 Cr at 1.81 Å, 1 Mo at 1.86 Å (Cr–N–Mo 141°) and 4 K (2 at 2.88 to 2.89 and 2 at 3.43 to 3.47 Å)", "N4": "1 Cr at 1.80 Å, 1 Mo at 1.85 Å (Cr–N–Mo 159°) and 4 K at 3.00 to 3.41 Å"}, "shortest_distances_of_other_pairs_Å": {"Cr–Mo": 3.45, "K–Cr": 3.48, "K–Mo": 3.49}, "lowest_mixture_of_other_formulas": [{"formula": "K15Mo7N19", "space_group": "P-1", "share_of_atoms": 0.512, "formation_energy_eV_per_atom": -0.569, "structure_is_from": "the Materials Project"}, {"formula": "CrN", "space_group": "Fm-3m", "share_of_atoms": 0.25, "formation_energy_eV_per_atom": -0.862, "structure_is_from": "the Materials Project"}, {"formula": "K10Mo6N15", "space_group": "R-3c", "share_of_atoms": 0.194, "formation_energy_eV_per_atom": -0.576, "structure_is_by_analogy": true}, {"formula": "N2", "space_group": "Pa-3", "share_of_atoms": 0.044, "formation_energy_eV_per_atom": -0.016, "structure_is_from": "the Materials Project"}], "energy_above_that_mixture_meV_per_atom": 40}, "structure": {"cell": {"a": 5.684, "b": 5.686, "c": 5.725, "alpha": 61.07, "beta": 60.96, "gamma": 60.06}, "sites": [["K", "1a", 0, 0, 0], ["K", "1a", 0.2511, 0.2482, 0.2351], ["Cr", "1a", 0.5045, 0.4962, 0.4945], ["Mo", "1a", 0.7562, 0.7474, 0.7378], ["N", "1a", 0.1368, 0.5652, 0.5564], ["N", "1a", 0.5173, 0.7263, 0.6196], ["N", "1a", 0.6842, 0.1276, 0.6681], ["N", "1a", 0.689, 0.565, 0.1219]], "relaxed_in": "r²SCAN", "before_relaxation": {"source": "a calculated one from the Open Quantum Materials Database", "space_group": "I-4", "cell": {"a": 5.706, "c": 8.211}, "sites": [["K", "2a", 0, 0, 0], ["K", "2c", 0, 0.5, 0.25], ["Cr", "2b", 0, 0, 0.5], ["Mo", "2d", 0, 0.5, 0.75], ["N", "8g", 0.0902, 0.2421, 0.6222]]}}, "repeats": [{"of": "relaxation and ground state", "report": ["VASP relaxed K₂CrMoN₄ again in r²SCAN, from our DFT code's structure but with its own starting spins, with VASP's own PAW files and energies of the elements. Our DFT code's values are in brackets.", "It has space group P1, with a = 5.704 Å (5.684 Å), b = 5.701 Å (5.686 Å), c = 5.710 Å (5.725 Å), α = 60.90° (61.07°), β = 60.85° (60.96°), γ = 59.93° (60.06°), and no atom shifted by more than 0.093 Å within the cell.", "Formation energy: −0.584 eV per atom (−0.579).", "Volume: 16.62 Å³ per atom (16.61).", "Gap: 0.26 eV (0.25).", "Net moment: 0.00 μB per formula unit (0.00).", "Largest site moment: 1.26 μB (1.24).", "Magnetism: antiferromagnetic, with no net moment. Spins are opposed in 1/4 of the Cr–Cr pairs at 5.70 Å and in all at 5.78 Å. The spins form alternating (001) layers, 4.7 Å apart. The moments within atomic spheres, whose radii are about 0.4 of each atom's shortest bond and so grow with it, are Cr ±1.26, Mo ±0.08, N2 ±0.05, N1 ±0.05, N4 ±0.06, N3 ±0.04 μB.", "This is the lowest state found from 26 collinear starts. On one structure close to the final one, rougher runs with fewer k-points give the states these energies in meV per Cr, by the share of Cr–Cr pairs that are opposed: this order (1/4 at 5.70 Å and all at 5.78 Å), −40; half at 5.70 Å and half at 5.78 Å, −26; 3/4 at 5.70 Å and none at 5.78 Å, −18.2; 3/4 at 5.70 Å and half at 5.78 Å, −18.0; parallel, 0. With each relaxed and with the full k-points, this state lies 33 meV per Cr below parallel spins. The list leaves out further states, from −17.5 up."], "run_times": {"this_calculation": ["The learned potential PET-OMat, finite-difference Hessian to precondition DFT's relaxation, 3 runs (16 atoms): 8 to 15 s each on 4 vCPUs (AMD EPYC), summing to 31 s."]}}], "notes_on_the_results": {"notes": ["The crystal's relaxation began in space group I-4 with 8 atoms in the primitive cell, and didn't keep that symmetry.", "Through its 4 N, Cr shares corners with 4 Mo. Through its 4 N, Mo shares corners with 4 Cr. That count leaves out K.", "The formation energy is relative to bcc K, antiferromagnetic bcc Cr, bcc Mo and N₂ molecules.", "Calculated moments can open a gap as narrow as this crystal's in one that is really a metal, as r²SCAN's do in TaSe₂, though a real gap may also be wider."]}, "run_times": {"relaxation_and_ground_state": ["The learned potential PET-OMat, first guess at the structure, which DFT may not use (8 atoms): 8 s on 4 vCPUs (Intel Xeon).", "Our DFT code, r²SCAN single point, 6 runs: from 8 s (8 atoms, 4×4×4 k-mesh, spin-polarised) to 34 s (16 atoms, 108 k-points, spin-polarised, light settings) on 4 vCPUs (Intel Xeon), summing to 1.9 min.", "Our DFT code, r²SCAN single point, 8 runs (spin-polarised): from 5 s (16 atoms, 100 k-points, light settings) to 30 s (8 atoms, 9×9×9 k-mesh) on 16 vCPUs, summing to 2.7 min.", "Our DFT code, r²SCAN relaxation, 3 runs: from 15 s (8 atoms, 300 k-points, 5 steps) to 75 s (16 atoms, 75 k-points, spin-polarised, 9 steps) on 16 vCPUs (Intel Xeon), summing to 2.2 min.", "Our DFT code, r²SCAN single point with band energies, 3 runs (16 atoms, 168 k-points, spin-polarised): from 23 s (bands at 52 k-points) to 2.6 min (bands at 244 k-points) on 16 vCPUs, summing to 4.3 min.", "Together these used 2.6 vCPU-hours."]}}